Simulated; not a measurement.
{"formula": "BaV3O8", "space_group": "P2_1/m", "property": "band gap and magnetic moments under pressure", "method": {"name": "r²SCAN+U (U = 1 eV on V), from cells of slightly less and more volume with the shape and atoms relaxed, at 0 K", "program": "dft", "known_error": "In our tests of r²SCAN on nine mostly stiff crystals without moments, the gap's dE/d ln V was on average 1.0 eV from the measured one and its dE/dP 7 meV per GPa, though a soft crystal's error per GPa can be many times that, and those tests say nothing of a magnet's slopes."}, "notes": ["The remaining notes are on the crystal's structure and ground state.", "r²SCAN+U can choose the wrong magnetic order, or give one to a crystal that really has none.", "A U can give moments to a compound with one d electron that really has none, as it does the metal SrVO₃, and VO₂, whose ions really pair."], "structure": {"cell": {"a": 7.436, "b": 5.542, "c": 8.218, "beta": 107.2}, "sites": [["Ba", "2e", 0.2142, 0.25, 0.4021], ["V", "2e", 0.0715, 0.25, 0.8644], ["V", "2e", 0.5844, 0.25, 0.8175], ["V", "2e", 0.7055, 0.25, 0.2808], ["O", "2e", 0.1687, 0.25, 0.0697], ["O", "2e", 0.5668, 0.25, 0.0115], ["O", "2e", 0.819, 0.25, 0.813], ["O", "2e", 0.8271, 0.25, 0.4834], ["O", "4f", 0.1335, 0.5022, 0.7742], ["O", "4f", 0.4765, 0.003, 0.6995]], "relaxed_in": "r²SCAN+U (U = 1 eV on V)", "starting_structure": "a calculated one from the Materials Project"}, "values": {"gap_slope_with_pressure_meV_per_GPa": -15.7, "gap_slope_with_log_volume_eV": 1.07, "least_direct_gap_slope_with_log_volume_eV": 1.57, "log_moment_slope_with_log_volume": 0.21, "hydrostatic_bulk_modulus_GPa": 68.0}, "ground_state": {"method": "r²SCAN+U", "program": "dft", "energy_above_hull_meV_per_atom": 0, "band_gap_eV": 1.73, "magnetic_order": "antiferromagnetic"}, "notes_on_the_results": {"notes": ["With 2% less and more volume (steps of 0.02 in ln V), and the shape and atoms relaxed, in the same magnetic order, the pressure changes by +1.43 and −1.29 GPa, which is a bulk modulus of 68.0 GPa. Each 1% of volume changes a by 0.32%, b by 0.12% and c by 0.58%, and the angles too.", "The r²SCAN+U gap changes by −23 meV when squeezed and by +19 meV when stretched, so dE/d ln V is 1.07 eV and dE/dP is −15.7 meV per GPa.", "The least direct gap changes by −29 meV when squeezed and by +34 meV when stretched, so its dE/d ln V is 1.57 eV and its dE/dP is −23.1 meV per GPa.", "The integral of the spin density's size, which is 0.11 μB per atom, changes by −0.41% when squeezed and by +0.42% when stretched, so d ln m/d ln V is 0.21."]}, "run_times": {"this_property": ["r²SCAN+U relaxation in a fixed cell, 9 runs (48 atoms, 60 k-points, spin-polarised): from 5.5 min (3 steps) to 18 min (10 steps) on 16 vCPUs, summing to 1.7 h.", "r²SCAN+U single point with band energies, 3 runs (48 atoms, 60 k-points, bands at 35 k-points, spin-polarised): 59 s to 3.5 min each on 16 vCPUs, summing to 7.9 min.", "Together these used 30 vCPU-hours."]}}